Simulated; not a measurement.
{"material": "amorphous SiO₂/largely crystalline HfO₂ with an oxide layer of Te", "family": "dipole layers between amorphous silica and largely crystalline hafnia", "design": {"dopant": "Te", "codopant": null, "share": 50}, "added_cations_1e14_per_cm2": {"Te": 7.26}, "method": "Learned potentials made this structure. NEP89 quenched the two films, and PET-MAD relaxed them, and then, with every mass set to 25 u, melted the middle of the stack at 5000 K, held it at 3200 K for 4.5 ps, cooled it to 1400 K in 9 ps and then to 100 K, and relaxed it. r²SCAN at 500 eV (PAW, Γ point, dipole correction) then relaxed it for up to 12 steps, towards 0.12 eV/Å. Atoms tagged 0 stayed where the potentials put them, and those tagged 2 moved as one body. The undoped stacks' and crystalline oxides' values were calculated beforehand in the DFT code, with the same PAW files. A threshold shift is the vacuum step of a blank, which is the same stack with a layer of HfO₂, less this stack's.", "check_against_measurements": "This method missed its check: for six elements, differences between mean shifts were 0.32 V off, where 0.25 was allowed and predicting no change gives 0.44. That supports a large change's direction, and not its size. The other quantities are unchecked. No measured shift was compared for Te.", "limits": "There is no silicon channel, gate metal or fixed charge, and the layer was put at the interface by hand. The potentials have no explicit long-range electrostatics. PET-MAD's energies favour large dipoles more than r²SCAN's do, so it probably exaggerates differences between layers. The slab's free faces can set its gap. The melt's height is fixed by an assumed volume for each oxide, which the added thickness mostly repeats.", "note": "This is one small glass. Its step scatters from glass to glass by 0.6 to 1.2 V, depending on the layer, so only the mean of many is a prediction. A state's shares are as the DFT code divides it among the atoms, and another division would give other shares.", "zero_of_the_shifts": "The blank only adds HfO₂ to HfO₂, which should shift nothing, yet its vacuum step lies 0.26 ± 0.05 V from that of the stack with no layer, for an unknown cause. So the zero of these shifts is unsure by about that much, and those from the blank were mostly more negative than the measured ones.", "threshold_shift_of_all_cells_V": {"mean": -0.907, "standard_error": 0.072, "cells": 128, "mean_from_the_stack_with_no_layer": -0.642}, "r2SCAN": {"vacuum_step_hafnia_less_silica_eV": -0.364, "slab_gap_eV": 3.11, "highest_filled_state_shares": {"O": 0.78, "Si": 0.0, "Hf": 0.05, "Te": 0.17}, "lowest_empty_state_shares": {"O": 0.43, "Si": 0.01, "Hf": 0.02, "Te": 0.53}, "threshold_shift_V": -1.005, "largest_force_left_eV_per_angstrom": 0.12, "dopants": {"Te": {"effective_coordination_number": 3.33, "oxygen_bond_angstrom": 1.928, "share_of_its_oxygens_on_Si": 0.17, "share_of_its_oxygens_on_Hf": 0.52}}, "Si_O_Si_bridges": 46, "oxygens_on_one_Si": 4, "O_O_bonds": 0}, "structure_from_the_learned_potentials": {"cell_angstrom": [10.5, 10.5, 30.0], "elements": "O O Si O O O O Si Si O O Si O O O Si O O Si Si Si O O Si O O O Si O O Si Si O O O O O Si Si O O O Si Si O O Si O O Si O O O O O O O O O Si O Si Si O O O O Si Si O O Si Hf O O O Hf Hf O O O Hf O Hf O Hf Hf O O Hf Hf O O O O Hf O O O O Hf Hf O Hf Hf O O O O O O O O O Hf Hf Hf Hf O O O O O Hf O O Hf O O O O Hf O O O Hf Hf O O O Hf O O O O O O O O O Te Te O O O O Te O Te O O O Te Te Te O Te O", "tags": "100010111010110001101101111100110011101101010001000101011110010100001000112212121111212222222122211212122112112211121222122111111112122211221221111111111111111111111111", "positions_angstrom": [[9.92, 2.473, 10.688], [0.514, 7.755, 7.953], [7.578, 5.099, 5.991], [5.448, 2.96, 7.345], [7.232, 0.066, 15.183], [6.96, 9.418, 5.774], [5.794, 7.852, 14.706], [8.837, 3.503, 11.31], [2.627, 0.562, 9.362], [1.35, 4.02, 5.407], [1.215, 6.296, 11.685], [0.034, 3.964, 6.391], [1.325, 1.486, 9.418], [6.538, 0.911, 12.844], [3.249, 5.728, 5.637], [6.077, 6.374, 8.245], [7.47, 6.648, 5.417], [9.895, 6.293, 9.696], [10.334, 1.111, 9.912], [3.808, 7.034, 6.401], [6.029, 3.189, 10.478], [7.622, 3.484, 10.236], [5.039, 7.69, 5.572], [10.195, 9.366, 12.061], [3.914, 3.681, 16.183], [7.615, 10.402, 10.656], [5.797, 1.615, 10.351], [5.318, 5.639, 11.271], [6.71, 7.757, 7.678], [0.316, 5.029, 7.583], [6.325, 0.216, 9.706], [3.981, 9.253, 11.003], [4.504, 6.445, 7.775], [2.979, 3.756, 7.478], [10.485, 10.206, 10.708], [3.063, 0.087, 10.865], [9.371, 5.0, 11.761], [4.164, 3.02, 8.302], [10.13, 6.372, 11.289], [1.069, 9.234, 12.907], [4.05, 3.232, 5.154], [2.012, 6.012, 9.256], [5.555, 2.891, 5.739], [5.709, 8.072, 13.113], [9.461, 0.794, 8.585], [3.743, 1.508, 8.711], [9.966, 0.881, 7.056], [5.237, 9.527, 9.996], [0.534, 10.145, 6.743], [2.902, 4.169, 5.887], [2.411, 9.718, 8.482], [6.033, 6.182, 9.88], [6.595, 4.036, 5.227], [2.517, 8.856, 17.572], [0.008, 2.388, 6.779], [9.074, 10.249, 12.829], [7.043, 8.789, 12.644], [3.066, 7.996, 10.581], [9.656, 7.834, 11.818], [0.559, 6.25, 8.594], [9.084, 4.483, 5.826], [7.544, 10.269, 12.296], [1.488, 8.949, 7.397], [4.815, 3.798, 9.555], [8.576, 0.774, 6.246], [6.12, 1.372, 5.564], [6.996, 5.216, 7.526], [7.029, 0.372, 6.5], [2.514, 6.49, 10.714], [2.605, 8.134, 6.511], [6.599, 0.377, 8.124], [6.583, 7.89, 6.054], [1.738, 2.052, 19.479], [3.007, 2.15, 21.185], [6.52, 5.565, 24.838], [1.601, 0.317, 23.032], [4.408, 3.816, 20.733], [2.712, 9.064, 23.314], [5.914, 6.122, 16.928], [9.378, 3.815, 22.833], [8.284, 3.742, 19.239], [1.714, 5.472, 19.516], [9.033, 2.326, 15.543], [9.645, 3.752, 20.713], [4.077, 2.067, 24.802], [1.725, 9.26, 19.433], [0.125, 0.313, 24.419], [4.131, 0.317, 22.838], [9.326, 2.066, 24.793], [2.715, 2.066, 23.322], [7.962, 5.564, 23.31], [9.324, 5.569, 24.789], [6.521, 9.06, 24.838], [3.12, 3.799, 19.173], [1.268, 2.065, 24.846], [5.376, 0.311, 24.423], [4.128, 3.814, 22.838], [8.458, 7.363, 19.265], [0.278, 9.138, 20.948], [6.847, 3.812, 23.031], [4.422, 7.286, 20.714], [5.375, 7.312, 24.416], [2.973, 8.858, 21.016], [5.376, 3.813, 24.424], [7.963, 2.064, 23.315], [8.228, 2.03, 21.148], [2.984, 5.55, 21.208], [1.598, 3.815, 23.032], [5.625, 5.542, 20.882], [5.482, 9.071, 21.027], [9.375, 7.313, 22.826], [6.848, 0.313, 23.028], [0.242, 5.548, 20.976], [5.554, 2.176, 20.87], [6.972, 2.148, 19.333], [0.123, 3.814, 24.421], [7.012, 9.174, 19.563], [2.712, 5.566, 23.316], [1.267, 5.567, 24.84], [9.379, 0.318, 22.831], [8.502, 2.839, 12.779], [4.126, 7.312, 22.832], [6.52, 2.061, 24.842], [4.467, 0.365, 20.73], [5.593, 3.86, 18.825], [0.297, 2.046, 20.994], [9.644, 0.37, 20.722], [3.614, 6.77, 16.202], [5.847, 0.318, 19.266], [3.053, 0.388, 19.337], [7.271, 9.192, 17.447], [0.123, 7.314, 24.413], [8.262, 9.146, 21.177], [1.594, 7.315, 23.021], [4.078, 9.062, 24.788], [7.962, 9.063, 23.308], [4.292, 5.016, 17.678], [8.356, 0.41, 19.144], [6.846, 7.314, 23.021], [1.269, 9.061, 24.838], [9.816, 7.358, 20.744], [9.327, 9.065, 24.783], [4.076, 5.567, 24.793], [0.898, 9.814, 15.584], [3.011, 8.74, 14.74], [0.57, 3.786, 19.23], [5.922, 7.455, 19.248], [0.534, 0.367, 19.126], [0.647, 1.548, 13.682], [1.781, 2.108, 17.336], [2.03, 3.531, 16.207], [1.991, 10.403, 14.152], [1.966, 5.102, 17.296], [4.494, 0.773, 14.864], [8.23, 5.61, 21.134], [3.568, 6.456, 18.969], [9.946, 2.947, 14.108], [5.785, 4.146, 11.774], [5.242, 7.848, 16.506], [5.738, 6.608, 12.469], [3.704, 5.582, 11.246], [7.048, 1.685, 17.283], [8.242, 0.261, 16.869], [1.893, 7.953, 16.076], [7.154, 5.775, 19.473], [4.476, 8.968, 12.52], [6.118, 1.551, 14.659], [0.87, 7.329, 19.243]]}, "structure_after_r2SCAN": {"cell_angstrom": [10.5, 10.5, 30.0], "elements": "O O Si O O O O Si Si O O Si O O O Si O O Si Si Si O O Si O O O Si O O Si Si O O O O O Si Si O O O Si Si O O Si O O Si O O O O O O O O O Si O Si Si O O O O Si Si O O Si Hf O O O Hf Hf O O O Hf O Hf O Hf Hf O O Hf Hf O O O O Hf O O O O Hf Hf O Hf Hf O O O O O O O O O Hf Hf Hf Hf O O O O O Hf O O Hf O O O O Hf O O O Hf Hf O O O Hf O O O O O O O O O Te Te O O O O Te O Te O O O Te Te Te O Te O", "tags": "100010111010110001101101111100110011101101010001000101011110010100001000112212121111212222222122211212122112112211121222122111111112122211221221111111111111111111111111", "positions_angstrom": [[9.902, 2.52, 10.656], [0.514, 7.755, 7.953], [7.578, 5.099, 5.991], [5.448, 2.96, 7.345], [6.738, 0.21, 15.672], [6.96, 9.418, 5.774], [5.303, 7.612, 14.743], [8.83, 3.551, 11.302], [2.615, 0.57, 9.359], [1.35, 4.02, 5.407], [1.208, 6.335, 11.678], [0.034, 3.964, 6.391], [1.31, 1.489, 9.402], [6.52, 0.957, 13.004], [3.249, 5.728, 5.637], [6.077, 6.374, 8.245], [7.47, 6.648, 5.417], [9.9, 6.319, 9.7], [10.321, 1.141, 9.923], [3.808, 7.034, 6.401], [6.043, 3.214, 10.475], [7.622, 3.549, 10.212], [5.039, 7.69, 5.572], [10.145, 9.423, 12.137], [3.523, 4.043, 16.687], [7.48, 10.283, 10.789], [5.846, 1.632, 10.363], [5.322, 5.671, 11.269], [6.71, 7.757, 7.678], [0.316, 5.029, 7.583], [6.3, 0.199, 9.728], [3.926, 9.272, 11.013], [4.504, 6.445, 7.775], [2.979, 3.756, 7.478], [10.436, 10.275, 10.784], [3.01, 0.104, 10.871], [9.376, 5.039, 11.764], [4.164, 3.02, 8.302], [10.123, 6.417, 11.298], [0.976, 9.357, 13.059], [4.05, 3.232, 5.154], [2.008, 6.005, 9.257], [5.555, 2.891, 5.739], [5.564, 8.058, 13.213], [9.461, 0.794, 8.585], [3.743, 1.508, 8.711], [9.966, 0.881, 7.056], [5.157, 9.553, 9.973], [0.534, 10.145, 6.743], [2.902, 4.169, 5.887], [2.411, 9.718, 8.482], [6.034, 6.182, 9.867], [6.595, 4.036, 5.227], [2.068, 9.29, 17.94], [0.008, 2.388, 6.779], [8.994, 10.257, 12.904], [6.931, 8.856, 13.042], [3.032, 8.013, 10.56], [9.651, 7.878, 11.839], [0.559, 6.25, 8.594], [9.084, 4.483, 5.826], [7.444, 10.26, 12.446], [1.488, 8.949, 7.397], [4.809, 3.792, 9.556], [8.576, 0.774, 6.246], [6.12, 1.372, 5.564], [6.996, 5.216, 7.526], [7.029, 0.372, 6.5], [2.506, 6.502, 10.712], [2.605, 8.134, 6.511], [6.599, 0.377, 8.124], [6.583, 7.89, 6.054], [1.482, 2.388, 20.0], [2.772, 2.484, 21.691], [6.282, 5.902, 25.355], [1.363, 0.654, 23.549], [4.172, 4.14, 21.257], [2.474, 9.401, 23.831], [5.548, 6.441, 17.254], [9.14, 4.152, 23.35], [8.05, 4.035, 19.761], [1.463, 5.82, 20.047], [8.582, 2.3, 15.473], [9.4, 4.086, 21.235], [3.84, 2.404, 25.319], [1.468, 9.603, 19.924], [-0.112, 0.65, 24.936], [3.893, 0.654, 23.355], [9.089, 2.403, 25.31], [2.477, 2.404, 23.84], [7.724, 5.901, 23.827], [9.087, 5.906, 25.306], [6.284, 9.397, 25.355], [2.87, 4.143, 19.683], [1.031, 2.402, 25.363], [5.139, 0.648, 24.94], [3.891, 4.151, 23.356], [8.23, 7.707, 19.788], [0.06, 9.493, 21.462], [6.61, 4.149, 23.548], [4.186, 7.606, 21.225], [5.137, 7.649, 24.933], [2.74, 9.176, 21.49], [5.138, 4.15, 24.941], [7.726, 2.401, 23.833], [7.98, 2.338, 21.661], [2.76, 5.895, 21.717], [1.36, 4.152, 23.55], [5.409, 5.847, 21.378], [5.245, 9.403, 21.533], [9.138, 7.65, 23.344], [6.61, 0.65, 23.546], [0.002, 5.896, 21.511], [5.322, 2.514, 21.376], [6.738, 2.471, 19.829], [-0.115, 4.152, 24.938], [6.757, 9.509, 20.075], [2.474, 5.903, 23.833], [1.03, 5.904, 25.357], [9.142, 0.655, 23.348], [8.442, 2.898, 12.744], [3.888, 7.649, 23.349], [6.283, 2.398, 25.359], [4.218, 0.697, 21.237], [5.334, 4.173, 19.294], [0.055, 2.379, 21.516], [9.391, 0.706, 21.228], [3.215, 7.157, 16.613], [5.594, 0.655, 19.78], [2.804, 0.72, 19.836], [6.943, 9.509, 17.965], [-0.115, 7.651, 24.93], [8.026, 9.484, 21.685], [1.357, 7.652, 23.538], [3.84, 9.399, 25.306], [7.724, 9.4, 23.825], [4.042, 5.307, 18.207], [8.11, 0.723, 19.616], [6.608, 7.651, 23.538], [1.032, 9.398, 25.355], [9.592, 7.713, 21.273], [9.089, 9.402, 25.301], [3.838, 5.904, 25.311], [0.634, 10.156, 15.712], [2.79, 9.089, 15.126], [0.329, 4.133, 19.773], [5.717, 7.746, 19.796], [0.28, 0.707, 19.636], [0.449, 1.796, 13.812], [1.452, 2.487, 17.858], [1.651, 3.929, 16.755], [1.786, 10.64, 14.295], [1.641, 5.484, 17.837], [4.243, 1.045, 14.702], [7.994, 5.954, 21.632], [3.344, 6.783, 19.451], [9.663, 3.081, 14.261], [5.782, 4.176, 11.765], [4.91, 8.055, 16.555], [5.769, 6.684, 12.414], [3.708, 5.614, 11.253], [6.816, 2.022, 17.753], [7.863, 0.529, 17.316], [1.55, 8.381, 16.43], [6.94, 6.139, 19.973], [4.392, 8.973, 12.534], [5.936, 1.674, 14.738], [0.629, 7.672, 19.77]]}, "run_times": ["melt and quench of 2 cells with the learned potential PET-MAD, 64 runs (168 atoms): 2,813 to 6,024 s each on 4 vCPUs (AMD EPYC, Intel Xeon).", "r²SCAN relaxation, 128 runs (168 atoms): 122 to 810 s each on 16 vCPUs (AMD EPYC, Intel Xeon).", "HSE06 single point, 4 runs (168 atoms): 427 to 714 s each on 16 vCPUs (AMD EPYC, Intel Xeon)."]}